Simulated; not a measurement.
{"formula": "La5Rh2Sn", "space_group": "I4/mcm", "property": "a calculation that gave no result", "of": {"calculation": "the spins' linear response", "settings": {"transition": "Curie", "functional": "r2SCAN"}}, "method": {"name": "the spins' linear response, for the crystal as relaxed in r²SCAN", "program": "dft"}, "caution": "The crystal's structure or ground state is in some doubt; see the notes after the results.", "structure": {"cell": {"a": 8.135, "c": 14.093}, "sites": [["La", "4c", 0, 0, 0], ["La", "16l", 0.1603, 0.6603, 0.1345], ["Rh", "8h", 0.3584, 0.8584, 0], ["Sn", "4a", 0, 0, 0.25]], "relaxed_in": "r²SCAN", "starting_structure": "a calculated one from the Alexandria database"}, "ground_state": {"method": "r²SCAN", "program": "dft", "energy_above_hull_meV_per_atom": 22, "magnetic_order": "ferromagnetic"}, "notes_on_the_results": {"notes": ["The calculation in r²SCAN gave no ordering temperature. In this calculation the moments die, so there is nothing to couple.", "The remaining notes are on the crystal's structure and ground state.", "DFT often gives a metal weak moments that the real one lacks, so this one's may not be real."]}, "run_times": {"this_calculation": ["r²SCAN single point (16 atoms, 32 k-points, spin-polarised, light settings): 33 s on 4 vCPUs (AMD EPYC)."]}}